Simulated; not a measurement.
{"formula": "RbNaSr2Br6", "space_group": "R3", "property": "electric field gradients and quadrupole couplings", "method": {"name": "r²SCAN+rVV10", "program": "dft", "known_error": "In our tests on 74 crystals, 83 quadrupole couplings of various elements lay typically 10% from the measured ones, and within 25% four times in five, though small ones can be far off."}, "notes": ["The gradients are for atoms at rest. Vzz is the tensor's principal value of largest size. A coupling is the size of eQVzz/h, for the isotope's tabulated quadrupole moment Q (Stone, IAEA, INDC(NDS)-0833, 2021). A site's number counts its element's sites in the structure's order.", "The remaining notes are on the crystal's structure and ground state.", "The gap of a halide in r²SCAN+rVV10 is typically 25 to 35% too narrow, by our tests."], "values": {"sites": {"Rb": {"Vzz_1e21_V_per_m2": 2.75, "asymmetry": 0.0, "isotope": "87Rb", "quadrupole_coupling_size_MHz": 8.87, "highest_NQR_line_MHz": 4.44}, "Na": {"Vzz_1e21_V_per_m2": 0.073, "asymmetry": 0.0, "isotope": "23Na", "quadrupole_coupling_size_MHz": 0.184, "highest_NQR_line_MHz": 0.092}, "Sr1": {"Vzz_1e21_V_per_m2": 0.34, "asymmetry": 0.0, "isotope": "87Sr", "quadrupole_coupling_size_MHz": 2.48, "highest_NQR_line_MHz": 0.413}, "Sr2": {"Vzz_1e21_V_per_m2": 0.77, "asymmetry": 0.0, "isotope": "87Sr", "quadrupole_coupling_size_MHz": 5.71, "highest_NQR_line_MHz": 0.951}, "Br1": {"Vzz_1e21_V_per_m2": -4.98, "asymmetry": 0.72, "Vzz_axis": "at 86° to its shortest bond (to Na)", "isotope": "79Br", "quadrupole_coupling_size_MHz": 37.2, "highest_NQR_line_MHz": 20.1}, "Br2": {"Vzz_1e21_V_per_m2": 6.53, "asymmetry": 0.21, "Vzz_axis": "at 18° to its shortest bond (to Sr)", "isotope": "79Br", "quadrupole_coupling_size_MHz": 48.7, "highest_NQR_line_MHz": 24.6}}}, "structure": {"cell": {"a": 7.854, "c": 20.543}, "sites": [["Rb", "3a", 0, 0, 0], ["Na", "3a", 0, 0, 0.4795], ["Sr", "3a", 0, 0, 0.2787], ["Sr", "3a", 0, 0, 0.7889], ["Br", "9b", 0.0022, 0.3159, 0.8769], ["Br", "9b", 0.0241, 0.6111, 0.0461]], "relaxed_in": "r²SCAN+rVV10", "starting_structure": "a calculated one from the Alexandria database"}, "ground_state": {"method": "r²SCAN+rVV10", "program": "dft", "energy_above_hull_meV_per_atom": 72, "magnetic_order": "none"}, "notes_on_the_results": {"notes": ["By Löwdin's projections, Br1's p orbital along the axis of Vzz holds 1.88 electrons, and the two across it 1.84 each on average; Br2's p orbital along the axis of Vzz holds 1.81 electrons, and the two across it 1.88 each on average. These counts move charge from anions to cations, so they compare only between sites with like neighbours, and to about 0.03 electron. In our tests an imbalance of under 0.2 electron followed the gradient poorly."]}, "run_times": {"this_property": ["r²SCAN+rVV10 single point with electric field gradients (10 atoms, 5×5×5 k-mesh): 50 s on 4 vCPUs (Intel Xeon).", "r²SCAN+rVV10 single point (10 atoms, 5×5×5 k-mesh): 56 s on 4 vCPUs (Intel Xeon).", "Together these used 7.1 vCPU-minutes."]}}